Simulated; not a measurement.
{"material": "amorphous Si₂₃Se₇₇", "family": "selector and phase-change alloys", "design": {"base": "Se", "second": "Si", "second_percent": 23, "third": null, "third_percent": 0, "fourth": null, "fourth_percent": 0}, "nominal_atomic_percent": {"Se": 77.0, "Si": 23.0}, "method": "One cell of this glass, which learned potentials quenched from the melt and DFT then relaxed. One cell's values scatter about the glass's. The melts were cooled under a load, which was chosen to bring six trial glasses near their measured densities. So fast a quench leaves more disorder than a real glass has, and the composition may really crystallise or unmix. VASP then calculated the cells in r²SCAN+rVV10 at one k-point, without spin. A cell counts as relaxed if no force is over 0.15 eV/Å. A learned potential proposes how the ions follow a strain or a field, and directions in which it slides are pinned. That can leave one cell's modulus a fifth too high. The moduli are Voigt's averages, an upper bound. Neighbours are counted within 0.4 Å of the sum of their covalent radii but not across four-membered rings, and their means are over the atoms. The mean bond length averages each kind of bond's median. The formation energy is from the elements' crystals and molecules, whose runs had their own cutoff and k-meshes, with no correction. The electrons' responses are plain r²SCAN's. The spectrum is of independent electrons on a finer mesh, with the empty bands raised by HSE06's shift. Tauc's line is fitted where α is 100,000 to 400,000 per cm. The index is at 1550 nm, from that spectrum alone. The index leaves out the defects' absorption, below the Tauc gap or under 0.25 eV in r²SCAN. A nearly gapless cell's index can be a fifth from the others'.", "check_against_measurements": {"summary": "Against measurements on chalcogenide films and glasses, this method's mean error, and its root-mean-square error in a change, were: density 3% low and 4% (32 cases, and 1 with no value); Young's modulus 14% low and 20% (32 cases); index 7% high and 11% (18 cases); dielectric constant κ 4% high and 24% (8 cases, and 2 with no value); Tauc gap 22% low and 29% (27 cases). Over amorphous materials of all sorts, they were 1% high and 2% for 50 bond lengths, and 1% high and 13% for 53 coordination numbers. Between like materials the Tauc gap did no better than predicting no change. There were too few cases to judge dielectric constant κ. No formation energy or thermal conductivity was compared.", "properties": {"density": {"bar": "met", "least_change_taken_as_resolved": "10%"}, "Young's modulus": {"bar": "missed, with an error in a change of 20%, against a bar of 13% and 44% for predicting no change", "least_change_taken_as_resolved": "22%"}, "refractive index": {"bar": "missed, with an error in a change of 11%, against a bar of 3.5% and 22% for predicting no change", "least_change_taken_as_resolved": "13%"}, "mean bond length": {"bar": "missed, with an error in a change of 2.7% among films, against a bar of 2% and 22% for predicting no change", "least_change_taken_as_resolved": "4%"}, "mean coordination number": {"bar": "missed, with an error in a change of 13% (15% among films), against a bar of 10% and 69% for predicting no change", "least_change_taken_as_resolved": "17%"}}, "failed": {"Tauc gap, between like materials": "an error in a change of 29%, against a bar of 9% and 24% for predicting no change"}}, "atoms_in_the_cell": {"Se": 77, "Si": 23}, "density_g_per_cm3": 3.652, "youngs_modulus_gpa": 16.248, "mean_coordination": 2.48, "mean_bond_length_angstrom": 2.312, "formation_energy_ev_per_atom": -0.254, "static_dielectric_constant": 6.656, "refractive_index": 2.281, "tauc_gap_ev": 1.917, "bulk_modulus_gpa": 10.846, "shear_modulus_gpa": 6.497, "electronic_dielectric_constant": 5.24, "hse06_gap_between_levels_at_gamma_ev": 2.19, "failures": [], "structure_from_the_learned_potential": {"cubic_cell_side_angstrom": 14.439, "positions_angstrom": {"Se": [[9.93, 14.165, 7.752], [8.514, 4.341, 10.388], [12.098, 13.189, 9.771], [11.456, 6.08, 12.044], [10.953, 3.511, 0.141], [8.557, 5.895, 14.391], [6.288, 8.775, 1.487], [3.378, 2.353, 1.148], [0.484, 1.313, 11.575], [0.814, 4.476, 3.053], [3.285, 9.948, 0.919], [5.314, 9.715, 12.149], [10.31, 11.353, 5.74], [6.947, 10.02, 4.583], [2.821, 14.018, 9.788], [13.063, 6.666, 5.22], [0.389, 11.15, 6.801], [9.496, 7.344, 8.573], [1.777, 0.736, 4.059], [3.067, 3.909, 11.666], [9.548, 2.623, 9.105], [6.738, 14.06, 9.336], [11.923, 8.279, 11.117], [5.806, 7.11, 6.392], [4.784, 0.659, 12.422], [9.11, 11.408, 1.988], [4.288, 10.288, 6.595], [6.562, 3.118, 10.702], [2.408, 7.605, 11.247], [8.177, 4.233, 5.9], [2.826, 4.279, 4.323], [10.25, 14.165, 0.221], [6.272, 14.136, 1.425], [0.065, 4.126, 13.98], [8.863, 10.859, 9.554], [5.955, 4.914, 5.523], [12.984, 12.27, 14.396], [4.101, 12.111, 3.62], [7.565, 8.982, 12.395], [2.678, 14.089, 7.479], [5.911, 6.729, 10.003], [0.383, 3.412, 6.527], [12.177, 10.818, 9.222], [5.118, 6.4, 13.601], [0.437, 13.459, 7.031], [3.947, 12.023, 10.538], [12.739, 3.08, 7.628], [0.766, 7.689, 5.232], [9.526, 7.688, 6.256], [10.493, 9.116, 14.181], [3.353, 9.084, 8.386], [13.593, 1.266, 1.491], [2.184, 13.589, 0.552], [7.296, 10.391, 7.841], [5.406, 1.671, 4.3], [11.854, 7.638, 8.91], [11.766, 3.621, 4.247], [8.116, 0.596, 6.441], [8.033, 1.943, 13.268], [5.471, 3.447, 1.067], [2.885, 5.438, 8.11], [12.46, 9.843, 3.023], [12.618, 1.524, 12.076], [11.792, 1.885, 5.87], [11.88, 13.414, 3.545], [8.658, 2.368, 2.642], [0.716, 11.775, 3.16], [1.128, 9.924, 14.372], [12.191, 6.5, 1.259], [0.037, 10.485, 9.031], [3.461, 8.91, 4.824], [7.213, 12.61, 12.779], [0.001, 4.933, 10.284], [10.258, 13.313, 11.265], [5.83, 3.156, 8.45], [9.429, 7.749, 3.144], [1.172, 8.16, 2.924]], "Si": [[4.654, 7.568, 11.691], [2.577, 10.164, 3.137], [11.183, 8.426, 1.84], [6.478, 1.799, 2.279], [6.619, 0.195, 13.687], [10.808, 11.371, 3.516], [7.882, 2.615, 7.513], [0.62, 11.948, 0.786], [8.8, 13.133, 9.487], [9.479, 1.825, 0.572], [8.636, 9.824, 6.084], [7.028, 7.573, 14.11], [4.488, 7.062, 8.265], [10.639, 6.845, 14.007], [12.204, 13.928, 1.347], [0.831, 3.537, 11.901], [3.358, 2.249, 3.428], [2.203, 5.514, 10.273], [12.933, 2.481, 14.116], [5.683, 13.348, 11.23], [2.44, 13.357, 2.832], [8.061, 9.491, 2.706], [13.798, 4.543, 4.822]]}}, "structure_relaxed_by_dft": {"cubic_cell_side_angstrom": 14.515, "positions_angstrom": {"Se": [[10.057, 14.28, 7.788], [8.513, 4.365, 10.574], [12.218, 13.232, 9.832], [11.504, 6.136, 12.098], [10.982, 3.51, 0.095], [8.645, 5.924, 14.472], [6.423, 8.925, 1.313], [3.34, 2.413, 1.259], [0.509, 1.347, 11.674], [0.88, 4.556, 3.15], [3.315, 10.179, 0.869], [5.52, 9.72, 12.088], [10.291, 11.399, 5.779], [6.957, 9.94, 4.551], [2.767, 13.883, 10.008], [13.175, 6.905, 5.17], [0.552, 11.085, 6.943], [9.515, 7.297, 8.554], [1.793, 0.748, 4.144], [3.075, 3.923, 11.82], [9.594, 2.687, 9.288], [6.852, 14.118, 9.402], [11.885, 8.36, 11.143], [5.724, 7.038, 6.33], [4.848, 0.559, 12.458], [9.185, 11.44, 2.018], [4.391, 10.226, 6.58], [6.558, 3.116, 10.801], [2.512, 7.625, 11.295], [8.254, 4.196, 5.957], [2.802, 4.263, 4.527], [10.296, 14.251, 0.265], [6.282, 14.185, 1.419], [0.03, 4.104, 14.126], [9.006, 10.898, 9.485], [6.009, 4.827, 5.539], [13.046, 12.395, 0.022], [4.116, 12.221, 3.656], [7.735, 8.891, 12.268], [2.769, 14.075, 7.677], [5.946, 6.669, 9.953], [0.013, 3.488, 6.537], [12.246, 10.854, 9.236], [5.233, 6.446, 13.608], [0.584, 13.413, 7.122], [4.081, 11.971, 10.573], [12.377, 3.482, 7.542], [0.844, 7.846, 5.2], [9.563, 7.689, 6.245], [10.595, 9.153, 14.29], [3.351, 9.046, 8.32], [13.567, 1.305, 1.639], [2.132, 13.727, 0.613], [7.344, 10.379, 7.873], [5.458, 1.645, 4.318], [11.85, 7.662, 8.943], [11.679, 4.097, 4.075], [8.194, 0.618, 6.551], [8.074, 1.894, 13.318], [5.468, 3.413, 1.043], [2.853, 5.384, 8.197], [12.534, 9.914, 3.045], [12.732, 1.43, 12.243], [11.275, 2.464, 5.748], [11.883, 13.488, 3.64], [8.651, 2.443, 2.611], [0.72, 11.862, 3.193], [1.164, 10.051, 14.422], [12.293, 6.532, 1.274], [0.03, 10.419, 9.142], [3.539, 8.938, 4.735], [7.321, 12.618, 12.858], [0.016, 5.004, 10.439], [10.368, 13.358, 11.301], [5.898, 3.189, 8.526], [9.5, 7.757, 3.145], [1.24, 8.254, 2.874]], "Si": [[4.781, 7.58, 11.665], [2.619, 10.258, 3.106], [11.272, 8.46, 1.872], [6.486, 1.78, 2.266], [6.68, 0.125, 13.75], [10.861, 11.419, 3.571], [7.97, 2.648, 7.635], [0.616, 12.046, 0.827], [8.935, 13.191, 9.494], [9.5, 1.834, 0.569], [8.649, 9.821, 6.075], [7.163, 7.615, 14.085], [4.473, 7.009, 8.247], [10.735, 6.876, 14.085], [12.225, 14.004, 1.442], [0.828, 3.572, 12.034], [3.377, 2.272, 3.54], [2.236, 5.515, 10.379], [12.977, 2.453, 14.263], [5.803, 13.344, 11.28], [2.431, 13.454, 2.893], [8.139, 9.505, 2.681], [13.784, 4.748, 4.787]]}}, "run_times": ["melt and quench on a learned NEP in LAMMPS, and an anneal on PET-MAD-S 1.6, 6 runs (100 atoms): 807 to 1,463 s each on 4 vCPUs (AMD EPYC, Intel Xeon).", "r²SCAN+rVV10 relaxation in VASP, 6 runs (100 atoms): 334 to 3,204 s each on 16 vCPUs (AMD EPYC, Intel Xeon).", "r²SCAN response to a field in VASP, 3 runs (100 atoms): 974 to 1,850 s each on 16 vCPUs (AMD EPYC, Intel Xeon).", "r²SCAN+rVV10 force constants in VASP, 3 runs (100 atoms): 465 to 1,507 s each on 16 vCPUs (AMD EPYC, Intel Xeon).", "r²SCAN+rVV10 elastic constants in VASP, 6 runs (100 atoms): 749 to 1,582 s each on 16 vCPUs (AMD EPYC, Intel Xeon).", "HSE06 levels in VASP, 4 runs (100 atoms): 187 to 1,232 s each on 16 vCPUs (AMD EPYC, Intel Xeon).", "r²SCAN optical spectrum in VASP, 4 runs (100 atoms): 651 to 843 s each on 16 vCPUs (AMD EPYC, Intel Xeon).", "r²SCAN response to a field in VASP, with no result: 358 s on 16 vCPUs (Intel Xeon)."]}